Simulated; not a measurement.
{"formula": "NaCdGaF6", "space_group": "P-31c", "property": "refractive index and optical absorption", "method": {"name": "r²SCAN by independent particles, moved to HSE06's gap, without excitons, local fields, phonons or spin–orbit coupling", "program": "dft", "known_error": "In our tests on 54 crystals with direct gaps over 1.2 eV, it missed the refractive index measured below the gap by 3% on average, while Abbe numbers were about a quarter too high, and absorption near the edge was often only half the measured."}, "notes": ["The onsets rest on HSE06's gap, which is too narrow in such halides, and leave out excitons, which lower a real edge and so take back part of that error. In our tests on five, that gap lay from 1.5 eV under the measured edge of absorption to 0.3 above it.", "The remaining notes are on the crystal's structure and ground state.", "The gap of a halide in r²SCAN is typically 25 to 35% too narrow, by our tests."], "structure": {"cell": {"a": 5.397, "c": 9.189}, "sites": [["Na", "2c", "1/3", "2/3", 0.25], ["Cd", "2b", 0, 0, 0], ["Ga", "2d", "2/3", "1/3", 0.25], ["F", "12i", 0.0481, 0.3712, 0.6336]], "relaxed_in": "r²SCAN", "starting_structure": "a calculated one from the Alexandria database"}, "values": {"refractive_index_at_long_wavelengths": 1.46, "electronic_permittivity": 2.12, "refractive_index_at_589_nm": 1.46, "refractive_index_at_589_nm_by_polarisation": {"across c": 1.47, "along c": 1.46}, "birefringence_at_long_wavelengths": 0.012, "birefringence_at_589_nm": 0.012, "abbe_number": 82, "onset_of_direct_absorption_at_1_per_μm_eV": 6.99, "onset_above_band_gap_eV": 0.32, "onset_of_direct_absorption_at_10_per_μm_eV": 7.74, "direct_absorption_at_589_nm_per_μm": 0, "efficiency_of_an_ideal_solar_cell_0.5_μm_thick_by_direct_absorption_percent": 0.0}, "ground_state": {"method": "r²SCAN", "program": "dft", "energy_above_hull_meV_per_atom": 12, "magnetic_order": "none"}, "notes_on_the_results": {"notes": ["Every transition is moved up by 1.41 eV, which makes the least direct gap 6.66 eV, as in HSE06. That is also its band gap.", "The transition across r²SCAN's least direct gap, at Γ, is forbidden or nearly so: its Kane energy 2|p|²/m is under 0.01 eV. The first transition at that point whose mean Kane energy is 1 eV or more lies 0.27 eV higher.", "Direct absorption that is under 1 per μm, but can still matter in a thick piece, begins at the least direct gap of 6.66 eV.", "Some polarisation reaches 1 per μm at 6.93 eV, and at 7.23 eV all of them do, a spread of 0.30 eV. By axis, it is first reached at 7.23 eV across c and 6.93 eV along c.", "Up to 14 eV, the mean ε₂, smoothed by 0.1 eV, has peaks of 1.3 at 10.7 eV and 1.6 at 13.4 eV."]}, "run_times": {"this_property": ["HSE06 single point with band energies (18 atoms, 32 k-points, bands at 2 k-points): 18 s on 16 vCPUs (AMD EPYC).", "r²SCAN single point with independent-particle optics (18 atoms, 75 k-points, 136 bands, k·p interpolation between the k-points): 93 s on 4 vCPUs (Intel Xeon).", "r²SCAN single point with independent-particle optics (18 atoms, 75 k-points, 1 k-point for the optics, 34 empty bands): 18 s on 4 vCPUs (Intel Xeon).", "Together these used 12 vCPU-minutes."]}}